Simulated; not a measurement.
{"formula": "CoSCl", "space_group": "C2/m", "property": "relaxed structure and formation energy", "method": {"name": "r²SCAN+rVV10", "program": "dft", "known_error": "On layered crystals in our tests, it missed measured formation enthalpies by 0.08 eV per atom and volumes by 1.9% on average. Its competing phases and elements may have used any of our builds. Put on one zero, their energies agreed within 0.13 meV per atom in nine of ten, but about one magnetic run in fifty ended in another state."}, "notes": ["A learned potential took the relaxation's first steps, and DFT finished it. No distortion of lower symmetry was looked for, except any that an order of spins or orbitals brings, so the crystal may be unstable against one.", "The hull is built from a list of measured and predicted phases of these elements, in the same method. Most of those were relaxed by a learned potential and then loosely by DFT, which in a few left the potential's cell as it was.", "In our tests the cohesive energies of 22 transition metals missed by 0.4 eV per atom on average, and a compound carries its elements' errors in proportion.", "Our list of phases has no other structure of this formula, so none was compared."], "caution": "Some of these results are doubtful; see the notes after them.", "structure": {"cell": {"a": 12.412, "b": 3.235, "c": 5.839, "beta": 116.35}, "sites": [["Co", "4i", 0.2484, 0, 0.2387], ["S", "4i", 0.3525, 0, 0.0199], ["Cl", "4i", 0.1323, 0, 0.4652]], "relaxed_in": "r²SCAN+rVV10", "before_relaxation": {"source": "a calculated one from the Open Quantum Materials Database", "space_group": "C2/m", "cell": {"a": 13.471, "b": 3.247, "c": 5.918, "beta": 114.45}, "sites": [["Co", "4i", 0.2481, 0, 0.2373], ["S", "4i", 0.3406, 0, 0.01], ["Cl", "4i", 0.1415, 0, 0.471]]}}, "values": {"formation_energy_eV_per_atom": -0.717, "energy_above_hull_meV_per_atom": 71, "cohesive_energy_eV_per_atom": 3.84, "band_gap_eV": 1.09, "gap_is_direct": false, "least_direct_gap_eV": 1.11, "density_g_per_cm3": 4.0, "volume_Å3_per_atom": 17.51, "magnetic_order": "none", "dimensions_of_bonding": 2, "is_polar": false, "nearest_neighbours_Å": {"Co–S": 2.18, "Co–Cl": 2.35}, "neighbours": {"Co": "3 S (1 at 2.18 and 2 at 2.19 Å) and 3 Cl at 2.35 Å [CoS₃Cl₃ octahedron, angles 84 to 95°]", "S": "3 Co (1 at 2.18 and 2 at 2.19 Å)", "Cl": "3 Co at 2.35 Å"}, "shortest_distances_of_other_pairs_Å": {"Co–Co": 3.23}, "lowest_mixture_of_other_formulas": [{"formula": "CoCl2", "space_group": "R-3m", "share_of_atoms": 0.5, "formation_energy_eV_per_atom": -1.074, "structure_is_from": "the Materials Project"}, {"formula": "CoS2", "space_group": "Pa-3", "share_of_atoms": 0.5, "formation_energy_eV_per_atom": -0.504, "structure_is_from": "the Materials Project"}], "energy_above_that_mixture_meV_per_atom": 71}, "notes_on_the_results": {"notes": ["Through its 3 S and 3 Cl, Co shares edges with 6 Co.", "The strongest bonds, judged by their lengths, form layers, and the shortest contact between those is Cl–Cl at 3.48 Å.", "The formation energy is relative to ferromagnetic fcc Co (lower in r²SCAN+rVV10 than its usual form), orthorhombic S₈ and Cl₂ molecules.", "No lower state came from starting with parallel or opposed spins.", "The band gap is indirect, from a point near k = (1.02, 0, −0.36) to the zone-boundary point k = (1, 0, −0.5). At their nearest, the two edges' k-points lie 0.18 Å⁻¹ apart. The least direct gap lies at the zone-boundary point k = (1, 0, −0.5). Here k is in the reciprocal axes of the conventional cell.", "At its size, the gap in r²SCAN+rVV10 is typically 20 to 40% too narrow, by our tests, and can be under half the real one."]}, "run_times": {"relaxation_and_ground_state": ["The learned potential PET-OMat, first guess at the structure, which DFT may not use (6 atoms): 9 s on 4 vCPUs (Intel Xeon).", "r²SCAN+rVV10 single point, 2 runs (6 atoms): 6 s (60 k-points, light settings) and 13 s (80 k-points, spin-polarised) on 4 vCPUs (Intel Xeon).", "r²SCAN+rVV10 single point, 7 runs (spin-polarised, light settings): from 5 s (6 atoms, 288 k-points) to 20 s (12 atoms, 180 k-points) on 16 vCPUs (Intel Xeon), summing to 97 s.", "r²SCAN+rVV10 relaxation, 2 runs (6 atoms, 80 k-points): 7 s (2 steps) and 23 s (8 steps) on 4 vCPUs (Intel Xeon).", "r²SCAN+rVV10 relaxation (6 atoms, 384 k-points, 5 steps): 20 s on 16 vCPUs (Intel Xeon).", "r²SCAN+rVV10 single point with band energies, 2 runs (6 atoms, 80 k-points): 6 s (bands at 15 k-points) and 12 s (bands at 146 k-points) on 4 vCPUs (Intel Xeon).", "Together these used 36 vCPU-minutes."]}}